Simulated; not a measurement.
{"formula": "Pd6Au5As", "space_group": "Immm", "property": "optical response and colour of a metal", "method": {"name": "r²SCAN", "program": "dft", "known_error": "In our tests on 21 metals, its reflectance near 633 nm missed the measured one by 4 percentage points in the median, but by 19 to 28 in copper, TiN and AuAl₂, and in an earlier test by 38 in VN."}, "notes": ["The spectrum is that of independent particles, without local fields or spin–orbit coupling. The free electrons' damping isn't calculated, but taken as 0.1 eV. The transitions between bands are smeared by 0.1 eV, and their lifetimes, which would smooth peaks and dips, are left out.", "A reflectance is a flat surface's at normal incidence, and the colour is that of its mirror reflection in daylight. They and ε are means over polarisations. The film is free-standing and has that mean ε, and the sunlight is AM1.5G. The sphere is far smaller than the wavelength, and a value for a range is a mean over photon energy.", "r²SCAN puts the filled d bands of Au too high, so any transitions from them begin too low, in a true metal by some tenths of an eV.", "The lowest plasmon is taken as the first energy at which ε₁ rises through zero with an ε₂ under 2, or under 5 if that zero is sharp."], "values": {"unscreened_plasma_energy_of_free_electrons_eV": 4.47, "least_unscreened_plasma_energy_over_polarisations_eV": 4.11, "polarisation_of_plasmon_and_onset": "along b", "lowest_plasmon_eV": null, "interband_onset_eV": null, "reflectance_percent": {"450 nm": 52, "550 nm": 58, "633 nm": 62, "650 nm": 62}, "permittivity_at_633_nm": {"ε1": -7.6, "ε2": 18}, "interband_ε2": {"0.5 eV": 57, "0.75 eV": 55, "1 eV": 39, "1.25 eV": 34, "1.5 eV": 29, "2 eV": 17, "3 eV": 10, "5 eV": 6.3}, "plasmonic_quality_−ε1/ε2_at_633_nm": 0.43, "colour_CIELAB": {"L*": 81, "a*": 1, "b*": 6, "C*": 6}, "sunlight_absorbed_by_an_opaque_piece_percent": 37, "daylight_through_a_10_nm_film_percent": 27, "width_of_hyperbolic_range_eV": 0.0, "absorption_of_a_small_sphere_in_water_um2_per_um3": {"400 to 700 nm": 20, "700 to 1350 nm": 4.5}, "mean_interband_ε2_from_800_to_2500_nm": 42}, "structure": {"cell": {"a": 4.359, "b": 7.034, "c": 12.641}, "sites": [["Pd", "4g", 0, 0.2943, 0], ["Pd", "8l", 0, 0.2212, 0.3477], ["Au", "2b", 0, 0.5, 0.5], ["Au", "4i", 0, 0, 0.1538], ["Au", "4j", 0.5, 0, 0.3021], ["As", "2c", 0.5, 0.5, 0]], "relaxed_in": "r²SCAN", "starting_structure": "a calculated one from the Alexandria database"}, "ground_state": {"method": "r²SCAN", "program": "dft", "energy_above_hull_meV_per_atom": 3, "magnetic_order": "none"}, "notes_on_the_results": {"notes": ["The free electrons' plasma energy is 4.47 eV (4.4 along a, 4.9 along b and 4.1 along c). The plasmon is given for light polarised along b, where the crystal conducts best. That polarisation's ε₁ first rises through zero at 5.19 eV, but with an ε₂ of 5.7 that is too damped to count as a plasmon. That polarisation has no plasmon up to 24 eV.", "For light polarised along b, the ε₂ of the transitions between bands is already over 1 at 0.3 eV, the lowest energy that is looked at, so no onset is given.", "The absorption of a small sphere of it in water has no strong, clear peak between 0.5 and 5 eV, but rises to 68 μm² per μm³ by 5 eV. The sphere's plasmon needs ε₁ near −3.5 and a small ε₂.", "From 5.77 eV to 6.81 eV, ε₁ is negative for one polarisation and positive for another, and that is the widest of several such stretches. But to count as hyperbolic it has to be larger in size than ε₂ in both, and no such range is 0.05 eV wide. Within that stretch it comes nearest at 6.44 eV, where ε is −0.25 + 5.1i along a, 0.61 + 5.1i along b and −0.48 + 5.1i along c."]}, "run_times": {"this_property": ["r²SCAN single point with independent-particle optics (12 atoms, 288 k-points, 144-point k-mesh for the optics, 200 bands, k·p interpolation between the k-points): 3.7 min on 4 vCPUs (AMD EPYC)."]}}